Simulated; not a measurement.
{"formula": "HgZnS2", "space_group": "P-4m2", "property": "band gap under pressure", "method": {"name": "r²SCAN, from cells of slightly less and more volume with the shape and atoms relaxed, at 0 K", "program": "dft", "known_error": "In our tests of r²SCAN on nine mostly stiff crystals without moments, the gap's dE/d ln V was on average 1.0 eV from the measured one and its dE/dP 7 meV per GPa, though a soft crystal's error per GPa can be many times that."}, "notes": ["The slopes leave out spin–orbit coupling, which can change them."], "caution": "The crystal's structure or ground state is in some doubt; see the notes after the results.", "structure": {"cell": {"a": 3.963, "c": 5.744}, "sites": [["Hg", "1a", 0, 0, 0], ["Zn", "1c", 0.5, 0.5, 0.5], ["S", "2g", 0, 0.5, 0.28]], "relaxed_in": "r²SCAN", "starting_structure": "a calculated one from the Open Quantum Materials Database"}, "values": {"gap_slope_with_pressure_meV_per_GPa": 34.4, "gap_slope_with_log_volume_eV": -2.34, "least_direct_gap_slope_with_log_volume_eV": -2.34, "hydrostatic_bulk_modulus_GPa": 68.0}, "ground_state": {"method": "r²SCAN", "program": "dft", "energy_above_hull_meV_per_atom": 34, "band_gap_eV": 0.91, "band_gap_with_spin_orbit_eV": 0.89, "magnetic_order": "none"}, "notes_on_the_results": {"notes": ["With 2% less and more volume (steps of 0.02 in ln V), and the shape and atoms relaxed, the pressure changes by +1.42 and −1.30 GPa, which is a bulk modulus of 68.0 GPa. Each 1% of volume changes a by 0.36% and c by 0.28%.", "The r²SCAN gap changes by +47 meV when squeezed and by −47 meV when stretched, so dE/d ln V is −2.34 eV and dE/dP is 34.4 meV per GPa.", "The gap stays direct, so the least direct gap has nearly the same slope.", "The remaining notes are on the crystal's structure and ground state.", "Learned potentials relaxed some other structures of this formula and put them higher, and DFT didn't calculate them, so one may still be lower.", "Without spin–orbit coupling, a narrow gap in r²SCAN of a compound of Sb, Te, Hg or Tl can be too wide as well as too narrow."]}, "run_times": {"this_property": ["r²SCAN relaxation in a fixed cell, 5 runs (4 atoms, 392 k-points): from 6 s (1 step) to 8 s (2 steps) on 4 vCPUs (AMD EPYC), summing to 36 s.", "r²SCAN single point with band energies, 3 runs (4 atoms, 256 k-points, bands at 43 k-points): 6 s each on 4 vCPUs (AMD EPYC), summing to 18 s.", "Together these used 3.6 vCPU-minutes."]}}